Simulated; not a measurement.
{"series": "surface segregation, as the cover changes (dopant: B; crystal: Ge; face: (110))", "what_changes": "the cover", "about": "These values are gathered from the members' own records, and the series may have further members that aren't given here. A pair of members is compared in the methods that have both. The methods disagree on it if two put it in opposite orders, each by more than any stated margin, and it's otherwise too close to tell if one is within that margin. Signs are counted likewise. A percentage is null where the mean size is within the margin. Agreement between methods doesn't show that they're right.", "quantities": [{"quantity": "the segregation energy from a deep layer to the lowest site in the outermost layer of the atoms that it replaces, with any cover left in place, in eV", "methods_and_checks": ["Plane-wave PAW DFT on slabs in the DFT code, with no zero-point terms. The structures were relaxed with r²SCAN+rVV10, and any other method is a single point on those. This sort of step missed our check against measurements. Against 6 measured segregation enthalpies on Si(001) and Ge(001), r²SCAN+rVV10 was off by 0.29 eV on average (53% of their mean size), and too low in 4. On the same structures the error was 0.30 eV (53%) in HSE06-D3(BJ), 0.26 eV (47%) in rev-vdW-DF2, 0.28 eV (51%) in RPBE. Of 9 differences over 0.3 eV between those cases, r²SCAN+rVV10 had the right sign in 8, and was off by 0.39 eV (72%) on average. The references are all one laboratory's, from growth that may not have reached equilibrium, and no compound was checked. RPBE has no dispersion term, so can put a state that dispersion binds, as it does a large adsorbed molecule, far too high. The methods' agreement is therefore also counted without it. "], "members": [{"member": "Cl", "r²SCAN+rVV10": -0.5, "HSE06-D3(BJ)": -0.52, "rev-vdW-DF2": -0.49, "RPBE": -0.54}, {"member": "H", "r²SCAN+rVV10": -0.42, "HSE06-D3(BJ)": -0.44, "rev-vdW-DF2": -0.41, "RPBE": -0.44}], "agreement": {"margin": 0.03, "all methods but RPBE": {"on_each_member's_sign": {"agree": 2, "disagree": 0}, "on_each_pair's_order": {"agree": 1, "disagree": 0}}, "all methods": {"on_each_member's_sign": {"agree": 2, "disagree": 0}, "on_each_pair's_order": {"agree": 1, "disagree": 0}}, "HSE06-D3(BJ) against r²SCAN+rVV10": {"on_each_member's_sign": {"agree": 2, "disagree": 0}, "on_each_pair's_order": {"agree": 1, "disagree": 0}, "mean_difference": -0.02, "mean_absolute_difference_as_percent_of_the_mean_size": 4.3, "mean_absolute_difference_in_changes_between_members_as_percent_of_their_mean_size": 0.0}, "rev-vdW-DF2 against r²SCAN+rVV10": {"on_each_member's_sign": {"agree": 2, "disagree": 0}, "on_each_pair's_order": {"agree": 1, "disagree": 0}, "mean_difference": 0.01, "mean_absolute_difference_as_percent_of_the_mean_size": 2.2, "mean_absolute_difference_in_changes_between_members_as_percent_of_their_mean_size": 0.0}, "RPBE against r²SCAN+rVV10": {"on_each_member's_sign": {"agree": 2, "disagree": 0}, "on_each_pair's_order": {"agree": 1, "disagree": 0}, "mean_difference": -0.03, "mean_absolute_difference_as_percent_of_the_mean_size": 6.5, "mean_absolute_difference_in_changes_between_members_as_percent_of_their_mean_size": 25.0}}}, {"quantity": "the segregation energy from a deep layer to the lowest site in the second outermost layer of the atoms that it replaces, with any cover left in place, in eV", "methods_and_checks": ["Plane-wave PAW DFT on slabs in the DFT code, with no zero-point terms. The structures were relaxed with r²SCAN+rVV10, and any other method is a single point on those. This sort of step missed our check against measurements. Against 6 measured segregation enthalpies on Si(001) and Ge(001), r²SCAN+rVV10 was off by 0.29 eV on average (53% of their mean size), and too low in 4. On the same structures the error was 0.30 eV (53%) in HSE06-D3(BJ), 0.26 eV (47%) in rev-vdW-DF2, 0.28 eV (51%) in RPBE. Of 9 differences over 0.3 eV between those cases, r²SCAN+rVV10 had the right sign in 8, and was off by 0.39 eV (72%) on average. The references are all one laboratory's, from growth that may not have reached equilibrium, and no compound was checked. RPBE has no dispersion term, so can put a state that dispersion binds, as it does a large adsorbed molecule, far too high. The methods' agreement is therefore also counted without it. "], "members": [{"member": "Cl", "r²SCAN+rVV10": -0.26, "HSE06-D3(BJ)": -0.29, "rev-vdW-DF2": -0.23, "RPBE": -0.25}, {"member": "H", "r²SCAN+rVV10": -0.05, "HSE06-D3(BJ)": -0.06, "rev-vdW-DF2": -0.04, "RPBE": -0.03}], "agreement": {"margin": 0.03, "all methods but RPBE": {"on_each_member's_sign": {"agree": 2, "disagree": 0}, "on_each_pair's_order": {"agree": 1, "disagree": 0}}, "all methods": {"on_each_member's_sign": {"agree": 1, "disagree": 0, "too_close_to_tell": 1}, "on_each_pair's_order": {"agree": 1, "disagree": 0}}, "HSE06-D3(BJ) against r²SCAN+rVV10": {"on_each_member's_sign": {"agree": 2, "disagree": 0}, "on_each_pair's_order": {"agree": 1, "disagree": 0}, "mean_difference": -0.02, "mean_absolute_difference_as_percent_of_the_mean_size": 12.9, "mean_absolute_difference_in_changes_between_members_as_percent_of_their_mean_size": 9.5}, "rev-vdW-DF2 against r²SCAN+rVV10": {"on_each_member's_sign": {"agree": 2, "disagree": 0}, "on_each_pair's_order": {"agree": 1, "disagree": 0}, "mean_difference": 0.02, "mean_absolute_difference_as_percent_of_the_mean_size": 12.9, "mean_absolute_difference_in_changes_between_members_as_percent_of_their_mean_size": 9.5}, "RPBE against r²SCAN+rVV10": {"on_each_member's_sign": {"agree": 1, "disagree": 0, "too_close_to_tell": 1}, "on_each_pair's_order": {"agree": 1, "disagree": 0}, "mean_difference": 0.015, "mean_absolute_difference_as_percent_of_the_mean_size": 9.7, "mean_absolute_difference_in_changes_between_members_as_percent_of_their_mean_size": 4.8}}}, {"quantity": "the segregation energy from a deep layer to a bare top site, whose covering atom goes to the gas as half a molecule, in eV", "methods_and_checks": ["Plane-wave PAW DFT on slabs in the DFT code, with no zero-point terms. The structures were relaxed with r²SCAN+rVV10, and any other method is a single point on those. This sort of step missed our check against measurements. Against 6 measured segregation enthalpies on Si(001) and Ge(001), r²SCAN+rVV10 was off by 0.29 eV on average (53% of their mean size), and too low in 4. On the same structures the error was 0.30 eV (53%) in HSE06-D3(BJ), 0.26 eV (47%) in rev-vdW-DF2, 0.28 eV (51%) in RPBE. Of 9 differences over 0.3 eV between those cases, r²SCAN+rVV10 had the right sign in 8, and was off by 0.39 eV (72%) on average. The references are all one laboratory's, from growth that may not have reached equilibrium, and no compound was checked. RPBE has no dispersion term, so can put a state that dispersion binds, as it does a large adsorbed molecule, far too high. The methods' agreement is therefore also counted without it. "], "members": [{"member": "Cl", "r²SCAN+rVV10": 1.3, "HSE06-D3(BJ)": 1.09, "rev-vdW-DF2": 1.31, "RPBE": 0.65}, {"member": "H", "r²SCAN+rVV10": 0.32, "HSE06-D3(BJ)": 0.2, "rev-vdW-DF2": 0.44, "RPBE": 0.35}], "agreement": {"margin": 0.03, "all methods but RPBE": {"on_each_member's_sign": {"agree": 2, "disagree": 0}, "on_each_pair's_order": {"agree": 1, "disagree": 0}}, "all methods": {"on_each_member's_sign": {"agree": 2, "disagree": 0}, "on_each_pair's_order": {"agree": 1, "disagree": 0}}, "HSE06-D3(BJ) against r²SCAN+rVV10": {"on_each_member's_sign": {"agree": 2, "disagree": 0}, "on_each_pair's_order": {"agree": 1, "disagree": 0}, "mean_difference": -0.165, "mean_absolute_difference_as_percent_of_the_mean_size": 20.4, "mean_absolute_difference_in_changes_between_members_as_percent_of_their_mean_size": 9.2}, "rev-vdW-DF2 against r²SCAN+rVV10": {"on_each_member's_sign": {"agree": 2, "disagree": 0}, "on_each_pair's_order": {"agree": 1, "disagree": 0}, "mean_difference": 0.065, "mean_absolute_difference_as_percent_of_the_mean_size": 8.0, "mean_absolute_difference_in_changes_between_members_as_percent_of_their_mean_size": 11.2}, "RPBE against r²SCAN+rVV10": {"on_each_member's_sign": {"agree": 2, "disagree": 0}, "on_each_pair's_order": {"agree": 1, "disagree": 0}, "mean_difference": -0.31, "mean_absolute_difference_as_percent_of_the_mean_size": 42.0, "mean_absolute_difference_in_changes_between_members_as_percent_of_their_mean_size": 69.4}}}]}